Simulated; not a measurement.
{"formula": "YSc2Zn", "space_group": "Immm", "property": "surface energy and work function", "of": {"face": "(0 1 1)", "terminations": ["Sc, with Zn at 0.97 Å beneath it as cut", "Y, with Sc at 1.32 Å beneath it as cut"]}, "method": {"name": "r²SCAN on a slab", "program": "dft", "known_error": "In our r²SCAN tests, work functions were 0.2 eV too low on average and up to 0.7 (37 faces of 16 crystals), and five elements' mean surface energies within 21% of measurement; compounds' are untested."}, "notes": ["The surface stress is rough: in our test on one face of a metal, it went from 0.8 to 1.9 N/m with the mesh and the thickness.", "The cut breaks 19.3 Y–Sc (3.41 to 3.56 Å), 9.6 Sc–Sc (3.18 Å) and 9.6 Y–Zn (3.07 Å) bonds per nm², for the two new faces together.", "The slab's two sides differ, so its energy and stress are their means, and any pair of numbers is in the order of the terminations.", "The slab is bare and stoichiometric. A learned potential (PET-OMat) chose its cut and starting positions, from which r²SCAN relaxed it, with its middle held. A reconstruction may have been missed, and no other thickness was tried."], "values": {"mean_surface_energy_J_per_m2": 1.39, "work_function_eV": [3.06, 3.21], "mean_tensile_surface_stress_averaged_over_directions_N_per_m": 1.0, "outer_atoms_move_out_from_slab_middle_A": [{"Sc": -0.09}, {"Y": -0.16}]}, "structure": {"cell": {"a": 3.485, "b": 5.057, "c": 10.795}, "sites": [["Y", "2a", 0, 0, 0], ["Sc", "4j", 0.5, 0, 0.2874], ["Zn", "2c", 0.5, 0.5, 0]], "relaxed_in": "r²SCAN", "starting_structure": "a calculated one from the Alexandria database", "slab": {"atoms": 12, "thickness_A": 13.7, "surface_cell": {"a": 3.48, "b": 6.21, "gamma": 73.7}}}, "ground_state": {"method": "r²SCAN", "program": "dft", "energy_above_hull_meV_per_atom": 48, "magnetic_order": "none"}, "notes_on_the_results": {"notes": ["Another cut of this face gives 1.38 J/m²."]}, "run_times": {"this_property": ["The learned potential PET-OMat, first guess at the structure, which DFT may not use (4 atoms): 7 s on 4 vCPUs (AMD EPYC).", "The learned potential PET-OMat, screening and relaxations of candidate slabs, 4 runs (at most 112 atoms): from 18 s (1 face) to 94 s (13 faces) on 16 vCPUs, summing to 2.6 min.", "r²SCAN relaxation in a fixed cell, 4 runs (cell with vacuum): from 30 s (12 atoms, 88 k-points, 4 steps) to 77 s (24 atoms, 36 k-points, 5 steps) on 16 vCPUs (Intel Xeon), summing to 3.2 min.", "r²SCAN single point, 5 runs: from 22 s (8 atoms, 1,200 k-points) to 2.0 min (12 atoms, 144 k-points, cell with vacuum) on 16 vCPUs, summing to 3.8 min.", "r²SCAN single point, 3 runs (4 atoms): from 73 s (2,106 k-points) to 1.8 min (2,288 k-points) on 4 vCPUs (Intel Xeon), summing to 4.2 min.", "Together these used 2.8 vCPU-hours.", "These runs were for 4 cuts of its faces together."]}}